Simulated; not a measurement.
{"material": "amorphous Sn₇₇In₁₇Al₆ oxide", "family": "amorphous oxide semiconductors", "design": {"base": "Sn", "second": "Al", "second_percent": 6, "third": "In", "third_percent": 17, "fourth": null, "fourth_percent": 0}, "nominal_atomic_percent": {"Al": 2.08, "In": 5.89, "O": 65.34, "Sn": 26.69}, "method": "One cell of this glass, which learned potentials quenched from the melt and DFT then relaxed. One cell's values scatter about the glass's. Springs kept the hot anions from pairing. So fast a quench leaves more disorder than a real glass has, and the composition may really crystallise or unmix. VASP then calculated the cells in r²SCAN+rVV10 at one k-point, without spin. A cell counts as relaxed if no force is over 0.15 eV/Å. A learned potential proposes how the ions follow a strain or a field, and directions in which it slides are pinned. That can leave one cell's modulus a fifth too high. The moduli are Voigt's averages, an upper bound. Neighbours are counted within 1.32 times the cation's usual distance to its three nearest anions, and their means are over the cations. The mean bond length averages each kind of bond's median. The formation energy is from the elements' crystals and molecules, whose runs had their own cutoff and k-meshes, with no correction. The electrons' responses are plain r²SCAN's. The spectrum is of independent electrons on a finer mesh, with the empty bands raised by HSE06's shift. Tauc's line is fitted where α is 30,000 to 200,000 per cm, and no gap is given where it ends well below the cells' lowest transitions. The index is at 633 nm, from ε∞ in a finite field, with that spectrum's dispersion.", "check_against_measurements": {"summary": "Against measurements on dense films and bulk glasses of oxides and oxynitrides, this method's mean error, and its root-mean-square error in a change, were: density 1% low and 5% (45 cases); Young's modulus 18% low and 21% (29 cases); index 1% high and 3% (34 cases); dielectric constant κ 3% low and 37% (76 cases); Tauc gap 13% low and 23% (31 cases, and 1 with no value). Over amorphous materials of all sorts, they were 1% high and 2% for 50 bond lengths, and 1% high and 13% for 53 coordination numbers. No formation energy or thermal conductivity was compared.", "properties": {"density": {"bar": "met", "least_change_taken_as_resolved": "12%"}, "Young's modulus": {"bar": "missed, with an error in a change of 21% (23% among films), against a bar of 11% and 64% for predicting no change", "least_change_taken_as_resolved": "26%"}, "refractive index": {"bar": "missed, with an error in a change of 4.1% among films, against a bar of 3.5% and 19% for predicting no change", "least_change_taken_as_resolved": "7%"}, "dielectric constant κ": {"bar": "missed, with an error in a change of 37% (45% among films), against a bar of 15% and 90% for predicting no change", "least_change_taken_as_resolved": "57%"}, "mean bond length": {"bar": "missed, with an error in a change of 2.7% among films, against a bar of 2% and 22% for predicting no change", "least_change_taken_as_resolved": "4%"}, "mean coordination number": {"bar": "missed, with an error in a change of 13% (15% among films), against a bar of 10% and 69% for predicting no change", "least_change_taken_as_resolved": "17%"}}}, "atoms_in_the_cell": {"Al": 2, "In": 6, "O": 66, "Sn": 27}, "density_g_per_cm3": 6.43, "youngs_modulus_gpa": 127.763, "mean_coordination": 5.8, "mean_bond_length_angstrom": 2.062, "formation_energy_ev_per_atom": -1.829, "bulk_modulus_gpa": 122.086, "shear_modulus_gpa": 48.191, "failures": [], "structure_from_the_learned_potential": {"cubic_cell_side_angstrom": 10.917, "positions_angstrom": {"Al": [[1.021, 9.241, 10.626], [6.738, 3.514, 3.134]], "In": [[9.917, 2.194, 5.432], [4.031, 3.047, 5.395], [3.9, 7.694, 10.784], [1.564, 2.142, 8.072], [7.082, 4.028, 7.302], [8.961, 10.686, 10.358]], "O": [[7.119, 10.814, 5.235], [5.951, 7.947, 4.547], [3.463, 2.822, 8.799], [8.571, 10.652, 8.086], [7.14, 7.805, 2.399], [4.719, 7.695, 7.363], [5.802, 3.955, 10.716], [2.876, 3.976, 3.814], [8.022, 7.269, 8.756], [10.913, 1.26, 9.154], [3.504, 5.53, 10.173], [8.34, 4.375, 9.025], [2.326, 8.737, 6.081], [5.076, 1.299, 6.412], [6.931, 0.013, 0.024], [5.935, 5.57, 8.577], [6.281, 2.08, 8.559], [8.172, 2.317, 6.561], [9.898, 1.013, 3.705], [1.459, 7.638, 3.254], [2.284, 10.406, 10.49], [8.394, 8.853, 0.36], [7.232, 2.392, 1.743], [1.966, 7.826, 10.058], [2.674, 1.522, 4.637], [10.041, 5.879, 2.622], [4.494, 6.524, 1.476], [4.297, 1.099, 2.515], [10.744, 6.184, 7.872], [10.71, 3.356, 7.631], [10.661, 6.435, 0.107], [9.774, 7.026, 5.078], [7.995, 6.027, 0.846], [5.889, 7.996, 10.156], [4.13, 10.081, 4.836], [0.414, 0.788, 6.411], [5.838, 10.303, 8.08], [9.851, 0.533, 1.188], [2.705, 0.352, 7.592], [9.376, 8.951, 3.24], [6.653, 10.283, 2.855], [1.699, 0.482, 2.119], [5.059, 4.29, 6.656], [7.684, 8.432, 6.418], [1.511, 6.196, 5.382], [3.018, 2.764, 1.01], [8.44, 1.806, 10.019], [0.833, 9.988, 4.389], [0.712, 4.186, 10.085], [4.671, 1.061, 10.41], [10.654, 4.121, 5.068], [4.458, 9.373, 1.1], [10.609, 9.501, 9.509], [2.304, 5.602, 7.948], [4.031, 6.508, 4.3], [2.08, 5.312, 1.591], [9.54, 3.575, 0.612], [5.839, 2.483, 4.283], [8.334, 5.369, 6.305], [0.37, 3.097, 2.44], [8.56, 3.304, 3.697], [0.148, 8.945, 1.231], [2.23, 3.376, 6.5], [10.537, 8.77, 6.744], [5.3, 4.424, 2.521], [7.151, 5.256, 3.82]], "Sn": [[9.096, 5.22, 4.36], [7.61, 9.054, 4.265], [3.454, 0.27, 0.909], [4.197, 8.136, 5.531], [9.299, 2.216, 2.117], [4.46, 1.043, 8.38], [10.528, 10.503, 7.802], [9.374, 7.501, 1.451], [1.097, 6.117, 9.501], [6.501, 9.27, 1.025], [7.22, 5.691, 10.067], [9.856, 3.102, 9.498], [2.297, 5.883, 3.516], [5.742, 6.443, 3.069], [4.078, 4.475, 0.918], [7.082, 0.723, 7.098], [0.171, 4.718, 1.186], [2.293, 10.771, 5.613], [6.543, 2.017, 10.716], [6.399, 8.355, 8.151], [9.131, 7.142, 7.048], [0.852, 4.809, 6.63], [4.078, 4.72, 8.375], [5.476, 0.518, 4.046], [10.846, 10.407, 2.635], [0.631, 8.063, 5.031], [2.229, 2.322, 2.812]]}}, "structure_relaxed_by_dft": {"cubic_cell_side_angstrom": 10.892, "positions_angstrom": {"Al": [[1.019, 9.215, 10.598], [6.725, 3.503, 3.124]], "In": [[9.902, 2.188, 5.426], [4.024, 3.046, 5.378], [3.883, 7.691, 10.778], [1.568, 2.143, 8.066], [7.072, 4.015, 7.284], [8.939, 10.658, 10.328]], "O": [[7.114, 10.786, 5.23], [5.932, 7.941, 4.538], [3.471, 2.825, 8.772], [8.561, 10.634, 8.061], [7.126, 7.778, 2.395], [4.7, 7.668, 7.353], [5.776, 3.944, 10.68], [2.876, 3.972, 3.789], [8.02, 7.261, 8.76], [0.009, 1.25, 9.149], [3.474, 5.519, 10.152], [8.329, 4.367, 9.004], [2.314, 8.712, 6.077], [5.054, 1.292, 6.394], [6.907, 0.009, 0.017], [5.927, 5.59, 8.561], [6.266, 2.08, 8.534], [8.153, 2.309, 6.539], [9.868, 1.005, 3.704], [1.489, 7.652, 3.244], [2.286, 10.378, 10.459], [8.377, 8.833, 0.361], [7.211, 2.374, 1.735], [1.962, 7.81, 10.022], [2.655, 1.521, 4.624], [10.032, 5.871, 2.619], [4.448, 6.517, 1.5], [4.296, 1.11, 2.511], [10.727, 6.171, 7.855], [10.674, 3.341, 7.604], [10.635, 6.415, 0.088], [9.728, 7.031, 5.05], [7.984, 5.996, 0.863], [5.869, 7.987, 10.15], [4.124, 10.059, 4.829], [0.417, 0.786, 6.397], [5.822, 10.271, 8.07], [9.828, 0.529, 1.179], [2.696, 0.342, 7.581], [9.358, 8.936, 3.232], [6.652, 10.265, 2.851], [1.691, 0.475, 2.113], [5.057, 4.292, 6.635], [7.66, 8.409, 6.414], [1.481, 6.181, 5.352], [2.988, 2.747, 0.995], [8.418, 1.797, 9.98], [0.831, 9.97, 4.377], [0.722, 4.159, 10.057], [4.647, 1.061, 10.388], [10.633, 4.113, 5.044], [4.438, 9.359, 1.122], [10.583, 9.466, 9.485], [2.313, 5.598, 7.908], [4.026, 6.474, 4.31], [2.063, 5.295, 1.579], [9.513, 3.562, 0.602], [5.832, 2.481, 4.278], [8.33, 5.355, 6.302], [0.358, 3.083, 2.436], [8.534, 3.309, 3.671], [0.149, 8.917, 1.223], [2.224, 3.361, 6.48], [10.503, 8.753, 6.728], [5.302, 4.412, 2.494], [7.123, 5.247, 3.829]], "Sn": [[9.071, 5.215, 4.352], [7.6, 9.029, 4.268], [3.44, 0.275, 0.915], [4.182, 8.116, 5.522], [9.273, 2.205, 2.112], [4.449, 1.032, 8.363], [10.52, 10.477, 7.788], [9.362, 7.481, 1.438], [1.113, 6.092, 9.473], [6.485, 9.252, 1.031], [7.218, 5.678, 10.049], [9.836, 3.09, 9.472], [2.295, 5.882, 3.498], [5.726, 6.429, 3.063], [4.059, 4.454, 0.912], [7.065, 0.718, 7.083], [0.162, 4.705, 1.181], [2.288, 10.745, 5.6], [6.525, 2.008, 10.684], [6.381, 8.322, 8.145], [9.114, 7.13, 7.041], [0.85, 4.794, 6.61], [4.082, 4.724, 8.355], [5.47, 0.519, 4.042], [10.817, 10.379, 2.629], [0.623, 8.049, 5.013], [2.212, 2.316, 2.806]]}}, "run_times": ["melt and quench on the learned potential PET-MAD-S 1.6 (with VASP's single points, to correct its pressure), 6 runs (101 atoms): 2,136 to 3,589 s each on 16 vCPUs (AMD EPYC, Intel Xeon).", "r²SCAN+rVV10 relaxation in VASP, 6 runs (101 atoms): 469 to 1,799 s each on 16 vCPUs (AMD EPYC, Intel Xeon).", "r²SCAN response to a field in VASP, 4 runs (101 atoms): 1,415 to 3,680 s each on 16 vCPUs (AMD EPYC, Intel Xeon).", "r²SCAN+rVV10 force constants in VASP, 4 runs (101 atoms): 726 to 1,604 s each on 16 vCPUs (AMD EPYC, Intel Xeon).", "r²SCAN+rVV10 elastic constants in VASP, 6 runs (101 atoms): 920 to 2,456 s each on 16 vCPUs (AMD EPYC, Intel Xeon).", "HSE06 levels in VASP, 4 runs (101 atoms): 190 to 462 s each on 16 vCPUs (AMD EPYC, Intel Xeon).", "r²SCAN optical spectrum in VASP, 4 runs (101 atoms): 941 to 1,936 s each on 16 vCPUs (AMD EPYC, Intel Xeon).", "r²SCAN response to a field in VASP (again, by damped steps, as the Born charges had missed their sum rule) (101 atoms): 3,500 s on 16 vCPUs (AMD EPYC)."]}